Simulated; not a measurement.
{"formula": "CaPdPt2O6", "space_group": "Cmmm", "property": "electronic permittivity and Born charges", "method": {"name": "HSE06 perturbation theory, with the ions held, on the structure from r²SCAN", "program": "dft", "known_error": "In our tests of HSE06 on 19 crystals without moments, the electronic permittivity was typically 2% from the measured one, and at worst 35% too low."}, "notes": ["The indices and the reflectance, at normal incidence, hold well below the gap and above the vibrations, and the polarisability is by Clausius and Mossotti's relation. A single permittivity is a mean over directions, and the single index and the reflectance follow from the mean electronic permittivity. The principal indices are listed lowest first, and the birefringence is their spread.", "Tensors have x along a and y in the plane of a and b, and a Born tensor is that of the atom at its site's listed position, with a row for each direction of the field. An element's sites are numbered in the structure's order.", "The structure's stability wasn't tested in HSE06.", "The values leave out spin–orbit coupling."], "caution": "Some of these results are doubtful; see the notes after them.", "structure": {"cell": {"a": 7.23, "b": 10.198, "c": 3.206}, "sites": [["Ca", "2a", 0, 0, 0], ["Pd", "2b", 0.5, 0, 0], ["Pt", "4f", 0.25, 0.25, 0.5], ["O", "4j", 0, 0.1631, 0.5], ["O", "8p", 0.2064, 0.3695, 0]], "relaxed_in": "r²SCAN", "starting_structure": "a guess, made by putting other elements into another crystal's structure, and relaxing or resizing it with learned potentials"}, "values": {"electronic_permittivity": 6.84, "refractive_index": 2.61, "principal_refractive_indices": [2.494, 2.635, 2.71], "birefringence": 0.216, "reflectance_below_the_gap": 0.2, "electronic_polarisability_Å3_per_formula_unit": 18.6, "electronic_permittivity_tensor": [[6.94, 0, 0], [0, 6.22, 0], [0, 0, 7.34]], "born_charges_e": [{"site": "Ca", "mean": 2.51, "tensor": [[2.11, 0, 0], [0, 3.27, 0], [0, 0, 2.15]]}, {"site": "Pd", "mean": 1.48, "tensor": [[2.47, 0, 0], [0, 2.72, 0], [0, 0, -0.75]]}, {"site": "Pt", "mean": 3.17, "tensor": [[2.79, 1.36, 0], [0.89, 1.56, 0], [0, 0, 5.15]]}, {"site": "O1", "mean": -1.86, "tensor": [[-3.32, 0, 0], [0, -1.27, 0], [0, 0, -0.99]]}, {"site": "O2", "mean": -1.65, "tensor": [[-0.88, 0.66, 0], [0.64, -1.64, 0], [0, 0, -2.43]]}]}, "ground_state": {"method": "r²SCAN", "program": "dft", "energy_above_hull_meV_per_atom": 0, "magnetic_order": "none"}, "notes_on_the_results": {"notes": ["Where the gap without exact exchange is narrow or closed, as it is here, HSE06's electronic permittivity can be far off.", "The remaining notes are on the crystal's structure and ground state.", "In our tests on compounds of Rh, Ir, Pd, Pt or Au with oxygen or a halogen, so narrow a gap in r²SCAN was typically 45 to 65% narrower than HSE06's, which may itself be too wide."]}, "run_times": {"this_property": ["HSE06 single point (10 atoms, 72 k-points): 11 s on 16 vCPUs (AMD EPYC).", "HSE06 DFPT permittivity and Born charges with their ground state (10 atoms, 72 k-points, further k-points of its own for the field's response): 47 s on 16 vCPUs (AMD EPYC).", "Together these used 15 vCPU-minutes."]}}